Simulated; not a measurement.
{"formula": "Rb2CaP2O6", "space_group": "R-3m", "property": "Bader charges", "method": {"name": "r²SCAN, with Bader's analysis of the density", "program": "our DFT code", "known_error": "In our tests on over 100 crystals, our DFT code's and VASP's mean charges of an element differed by 0.01 e in the median, and by about 0.3 e at most, in perchlorates, where our DFT code's match a calculation with all the electrons."}, "notes": ["A Bader charge is not an oxidation state: in a salt it's usually smaller, and in an alloy it also counts how the atoms share the space.", "Our own script averages the atoms' charges, and gives any maximum of the density on a bond between two like atoms of a non-metal or metalloid to those atoms.", "The remaining notes are on the crystal's structure and ground state.", "The gap in r²SCAN is typically 20 to 30% too narrow, by our tests."], "structure": {"cell": {"a": 5.883, "c": 17.136}, "sites": [["Rb", "6c", 0, 0, 0.2281], ["Ca", "3a", 0, 0, 0], ["P", "6c", 0, 0, 0.4362], ["O", "18h", 0.1445, 0.8555, 0.5889]], "relaxed_in": "r²SCAN", "starting_structure": "a calculated one from the Alexandria database"}, "values": {"mean_charges_e": {"Rb": 0.87, "Ca": 1.67, "P": 3.03, "O": -1.58}, "mean_basin_volumes_Å3": {"Rb": 24.0, "Ca": 11.9, "P": 5.3, "O": 16.8}}, "ground_state": {"method": "r²SCAN", "program": "our DFT code", "energy_above_hull_meV_per_atom": 0, "magnetic_order": "none"}, "run_times": {"this_property": ["Our DFT code, r²SCAN single point with Bader charges (11 atoms, 245 k-points): 16 s on 4 vCPUs (Intel Xeon)."]}}